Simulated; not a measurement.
{"formula": "SrSi2B2O8", "space_group": "Pnma", "property": "spin–orbit splittings at the band edges", "method": {"name": "r²SCAN with spin–orbit coupling", "program": "dft", "known_error": "In our tests on 11 semiconductors with no atom heavier than tellurium, r²SCAN's split-off energies were typically 5% under the measured ones (in Carrier and Wei, arXiv:cond-mat/0403409), while its gaps are usually too narrow, and its spin splittings have had only one test against measurement (Sakano et al., arXiv:1205.3005)."}, "notes": ["The bands, and so the gap, were made self-consistent with spin–orbit coupling, with no atom moved.", "The crystal has an inversion, which with time reversal keeps every level twofold, so no band's spins are split.", "Coordinates of k are in the reciprocal axes of the conventional cell.", "The remaining notes are on the crystal's structure and ground state.", "The gap in r²SCAN is typically 20 to 30% too narrow, by our tests."], "structure": {"cell": {"a": 8.154, "b": 7.93, "c": 8.94}, "sites": [["Sr", "4c", 0.1127, 0.25, 0.0786], ["Si", "8d", 0.0611, 0.059, 0.6914], ["B", "8d", 0.235, 0.0819, 0.4158], ["O", "4c", 0.3048, 0.25, 0.4124], ["O", "4c", 0.4924, 0.25, 0.8268], ["O", "8d", 0.0895, 0.0726, 0.3213], ["O", "8d", 0.1344, 0.0359, 0.8594], ["O", "8d", 0.2007, 0.0176, 0.568]], "relaxed_in": "r²SCAN", "starting_structure": "a measured one from the Crystallography Open Database"}, "values": {"r²SCAN_gap_without_the_coupling_eV": 6.27, "r²SCAN_gap_with_the_coupling_eV": 6.27, "valence_top_at": "near k = (0, 0, 0.33)", "conduction_bottom_at": "Γ", "valence_spin_splitting_meV": 0, "valence_spin_splitting_coefficient_α_eV_Å": 0, "conduction_spin_splitting_meV": 0, "conduction_spin_splitting_coefficient_α_eV_Å": 0}, "ground_state": {"method": "r²SCAN", "program": "dft", "energy_above_hull_meV_per_atom": 0, "magnetic_order": "none"}, "notes_on_the_results": {"notes": ["Without the coupling, neither edge is a threefold level that lies clear of the other bands, so no split-off energy is given."]}, "run_times": {"this_property": ["r²SCAN+SOC single point with band energies (52 atoms, 3×3×3 k-mesh, with a search for the band edges over many further k-points): 49 s on 16 vCPUs (AMD EPYC)."]}}